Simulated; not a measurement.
{"formula": "HfPd12Sn3", "space_group": "P4/mmm", "property": "relaxed structure and formation energy", "method": {"name": "r²SCAN", "program": "dft", "known_error": "On alloys and other crystals with few anions or none in our tests, it missed measured formation enthalpies by 0.05 eV per atom and volumes by 1.5% on average. Its competing phases and elements may have used any of our builds. Put on one zero, their energies agreed within 0.13 meV per atom in nine of ten, but about one magnetic run in fifty ended in another state."}, "notes": ["A learned potential took the relaxation's first steps, and DFT finished it. No distortion of lower symmetry was looked for, except any that an order of spins or orbitals brings, so the crystal may be unstable against one.", "The values with spin–orbit coupling rest on a further run, with no atom moved. All the others leave it out.", "The hull is built from a list of measured and predicted phases of these elements, in the same method. Most of those were relaxed by a learned potential and then loosely by DFT, which in a few left the potential's cell as it was.", "In our tests the cohesive energies of 22 transition metals missed by 0.4 eV per atom on average, and a compound carries its elements' errors in proportion.", "The states at the Fermi level are averaged over about 0.1 eV.", "A label such as Pd1 counts that element's sites, in the structure's order.", "The formation energy is relative to hcp Hf, fcc Pd (ferromagnetic in r²SCAN, unlike the real metal; the moments lower that metal by about 10 meV per Pd atom) and grey Sn.", "Our list of phases has no other structure of this formula, so none was compared.", "r²SCAN puts grey tin, the reference for Sn, about 0.1 eV per atom too far below white tin, the metal (against the real difference in Mehl et al., arXiv:2010.07168). So a metal's formation energy can be about 0.1 eV too high for each Sn atom, as our fit to measured intermetallics also finds, with a wide scatter. That changes its energy above the hull only where elemental Sn is a competing phase."], "values": {"formation_energy_eV_per_atom": -0.602, "energy_above_hull_meV_per_atom": 0, "cohesive_energy_eV_per_atom": 4.69, "band_gap_eV": 0.0, "states_at_fermi_level_per_eV_per_atom": 0.2, "unenhanced_sommerfeld_coefficient_mJ_per_K2_per_mol_of_atoms": 0.47, "density_g_per_cm3": 11.78, "volume_Å3_per_atom": 15.96, "magnetic_order": "none", "formation_energy_with_spin_orbit_eV_per_atom": -0.598, "band_gap_with_spin_orbit_eV": 0.0, "states_at_fermi_level_with_spin_orbit_per_eV_per_atom": 0.2, "dimensions_of_bonding": 3, "is_polar": false, "nearest_neighbours_Å": {"Hf–Pd": 2.8, "Pd–Pd": 2.8, "Pd–Sn": 2.82}, "neighbours": {"Hf": "12 Pd (8 at 2.80 and 4 at 2.83 Å) [cuboctahedron]", "Pd1": "8 Pd at 2.80 Å and 4 Hf at 2.83 Å [cuboctahedron]", "Pd2, Pd3 and Pd5": "4 Sn at 2.82 to 2.83 Å and 8 Pd at 2.83 to 2.84 Å [cuboctahedron]", "Pd4": "2 Hf at 2.80 Å, 8 Pd (2 at 2.80, 4 at 2.83 and 2 at 2.84 Å) and 2 Sn at 2.86 Å [cuboctahedron]", "Sn1 and Sn2": "12 Pd at 2.82 to 2.86 Å [cuboctahedron]"}, "shortest_distances_of_other_pairs_Å": {"Sn–Sn": 3.99, "Hf–Hf": 4.0}, "lowest_mixture_of_other_formulas": [{"formula": "HfPd15Sn4", "space_group": "P4/mmm", "share_of_atoms": 0.625, "formation_energy_eV_per_atom": -0.582, "structure_is_from": "Alexandria"}, {"formula": "HfPd9Sn2", "space_group": "P4/mmm", "share_of_atoms": 0.375, "formation_energy_eV_per_atom": -0.635, "structure_is_from": "Alexandria"}], "energy_above_that_mixture_meV_per_atom": 0}, "structure": {"cell": {"a": 3.998, "c": 15.983}, "sites": [["Hf", "1a", 0, 0, 0], ["Pd", "1c", 0.5, 0.5, 0], ["Pd", "1d", 0.5, 0.5, 0.5], ["Pd", "2h", 0.5, 0.5, 0.249], ["Pd", "4i", 0, 0.5, 0.1224], ["Pd", "4i", 0, 0.5, 0.3746], ["Sn", "1b", 0, 0, 0.5], ["Sn", "2g", 0, 0, 0.2505]], "relaxed_in": "r²SCAN", "before_relaxation": {"source": "a calculated one from the Alexandria database", "space_group": "P4/mmm", "cell": {"a": 4.032, "c": 16.138}, "sites": [["Hf", "1a", 0, 0, 0], ["Pd", "1c", 0.5, 0.5, 0], ["Pd", "1d", 0.5, 0.5, 0.5], ["Pd", "2h", 0.5, 0.5, 0.2486], ["Pd", "4i", 0, 0.5, 0.122], ["Pd", "4i", 0, 0.5, 0.3743], ["Sn", "1b", 0, 0, 0.5], ["Sn", "2g", 0, 0, 0.2501]]}}, "notes_on_the_results": {"notes": ["The relaxed crystal is itself among the listed phases, one from Alexandria.", "No lower state came from starting with parallel spins."]}, "run_times": {"relaxation_and_ground_state": ["The learned potential PET-MAD, first guess at the structure, which DFT may not use (16 atoms): 9 s on 4 vCPUs (AMD EPYC).", "r²SCAN single point, 2 runs (16 atoms): 17 s (243 k-points, light settings) and 19 s (32 k-points, spin-polarised) on 4 vCPUs.", "r²SCAN single point, 3 runs (16 atoms): from 11 s (243 k-points, spin-polarised, light settings) to 18 s (864 k-points) on 16 vCPUs, summing to 44 s.", "r²SCAN relaxation (16 atoms, 196 k-points, 4 steps): 12 s on 16 vCPUs (AMD EPYC).", "r²SCAN single point with band energies (16 atoms, 196 k-points, bands at 111 k-points): 18 s on 16 vCPUs (AMD EPYC).", "r²SCAN single point with density of states (16 atoms, 98 k-points, 784-point k-mesh for the density of states): 13 s on 16 vCPUs (AMD EPYC).", "r²SCAN+SOC single point with density of states (16 atoms, 98 k-points, 784-point k-mesh for the density of states): 61 s on 16 vCPUs (AMD EPYC).", "Together these used 42 vCPU-minutes."]}}